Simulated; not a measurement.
{"formula": "RbHSeO4", "space_group": "P1", "property": "refractive index and optical absorption", "method": {"name": "r²SCAN by independent particles, moved to HSE06's gap, without excitons, local fields, phonons or spin–orbit coupling", "program": "dft", "known_error": "In our tests on 54 crystals with direct gaps over 1.2 eV, it missed the refractive index measured below the gap by 3% on average, while Abbe numbers were about a quarter too high, and absorption near the edge was often only half the measured."}, "notes": ["The remaining notes are on the crystal's structure and ground state.", "The gap in r²SCAN is typically 20 to 30% too narrow, by our tests."], "values": {"refractive_index_at_long_wavelengths": 1.59, "electronic_permittivity": 2.51, "refractive_index_at_589_nm": 1.6, "refractive_index_at_589_nm_by_polarisation": {"at 23° from b": 1.59, "at 35° from c": 1.6, "at 53° from a": 1.62}, "birefringence_at_long_wavelengths": 0.03, "birefringence_at_589_nm": 0.03, "abbe_number": 58, "onset_of_direct_absorption_at_1_per_μm_eV": 6.51, "onset_above_band_gap_eV": 0.55, "onset_of_direct_absorption_at_10_per_μm_eV": 7.08, "direct_absorption_at_589_nm_per_μm": 0, "efficiency_of_an_ideal_solar_cell_0.5_μm_thick_by_direct_absorption_percent": 0.0}, "structure": {"cell": {"a": 4.617, "b": 7.559, "c": 10.604, "alpha": 69.17, "beta": 78, "gamma": 89.4}, "sites": [["Rb", "1a", 0, 0, 0], ["Rb", "1a", 0.1477, 0.3322, 0.3402], ["Rb", "1a", 0.5763, 0.761, 0.6707], ["H", "1a", 0.1231, 0.3748, 0.6787], ["H", "1a", 0.4371, 0.3845, 0.9862], ["H", "1a", 0.7098, 0.7003, 0.356], ["Se", "1a", 0.2726, 0.8432, 0.3348], ["Se", "1a", 0.5848, 0.2514, 0.6674], ["Se", "1a", 0.8719, 0.507, 0.0056], ["O", "1a", 0.038, 0.6936, 0.8786], ["O", "1a", 0.0446, 0.7368, 0.2797], ["O", "1a", 0.1022, 0.3446, 0.0611], ["O", "1a", 0.1042, 0.9061, 0.461], ["O", "1a", 0.288, 0.3599, 0.7325], ["O", "1a", 0.4807, 0.0121, 0.2083], ["O", "1a", 0.4957, 0.6669, 0.4095], ["O", "1a", 0.5061, 0.1931, 0.5445], ["O", "1a", 0.6279, 0.069, 0.7991], ["O", "1a", 0.6509, 0.4052, 0.9317], ["O", "1a", 0.6622, 0.5526, 0.1316], ["O", "1a", 0.8641, 0.4133, 0.6079]], "relaxed_in": "r²SCAN", "starting_structure": "a measured one from the Crystallography Open Database"}, "ground_state": {"method": "r²SCAN", "program": "dft", "energy_above_hull_meV_per_atom": 0, "magnetic_order": "none"}, "notes_on_the_results": {"notes": ["Every transition is moved up by 1.30 eV, which makes the least direct gap 5.95 eV, as in HSE06. That is also its band gap.", "The transition across r²SCAN's least direct gap, at Γ, is forbidden or nearly so: its Kane energy 2|p|²/m is under 0.01 eV. The first transition at that point whose mean Kane energy is 1 eV or more lies 0.95 eV higher.", "Direct absorption that is under 1 per μm, but can still matter in a thick piece, begins at the least direct gap of 5.95 eV.", "Some polarisation reaches 1 per μm at 6.47 eV, and at 6.74 eV all of them do, a spread of 0.27 eV. The first polarisation lies at 21° from a and the last at 22° from c, 85° apart.", "Up to 13 eV, the mean ε₂, smoothed, has peaks of 2.4 at 8.4 eV, 3.6 at 9.6 eV, 2.6 at 10.5 eV and 2.5 at 11.8 eV.", "The onsets share the error of HSE06's gap. In our tests on crystals other than halides to which it gave 4 to 6 eV, HSE06 missed 14 measured band gaps by 0.4 eV on average, nearly always too narrow, and 28 edges of absorption by as much, either way."]}, "run_times": {"this_property": ["HSE06 single point with band energies (21 atoms, 20 k-points, bands at 7 k-points): 43 s on 16 vCPUs (AMD EPYC).", "r²SCAN single point with independent-particle optics, 2 runs (21 atoms, 60 k-points): 20 s (1 k-point for the optics, 43 empty bands) and 3.6 min (70 empty bands) on 16 vCPUs (AMD EPYC).", "Together these used 74 vCPU-minutes."]}}